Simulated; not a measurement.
{"formula": "MnTiO3", "space_group": "R-3", "property": "the electronic and static permittivities, Born charges and optical vibrations at Γ", "method": {"name": "the dielectric response, starting from the crystal as relaxed in LDA", "program": "our DFT code", "run_in": "LDA", "as_run": ["Our DFT code calculated the response to a field and the vibrations at Γ by perturbation theory in LDA, for the relaxed crystal, in its magnetic order."], "by_quantity": ["birefringence: LDA, of the electrons alone, at long wavelengths; in size", "refractive index: LDA, of the electrons alone, at long wavelengths"], "in_general": "Perturbation theory gives the electronic permittivity and, except in most magnets, the Born charges. Where it can't take the ground state's functional, another stands in. Harmonic vibrations give the ions' part. Against measurements, r²SCAN's electronic permittivity was typically 5% off (HSE06's 2%), at worst 31% high or 66% low, and the top frequency 3%. Across 120 crystals, r²SCAN's static permittivity was typically 4% off below 20, and 21% above. Our DFT code gives the electrons' response and force constants. A repeat uses VASP. Our own scripts take slopes where runs give only forces or Berry phases, impose symmetry and sum rules, find the modes, and apply Gonze and Lee's formulas.", "caveats": ["In our tests r²SCAN's ε∞ was 7% above measurement in GaAs, but 29% in Cu₂O, whose band edge has d states."]}, "notes": ["Our DFT code calculated the response to a field and the vibrations at Γ by perturbation theory in LDA, for the relaxed crystal, in its magnetic order."], "caution": "Some of these results are doubtful; see the notes after them.", "structure": {"cell": {"a": 5.008, "c": 13.884}, "sites": [["Mn", "6c", 0, 0, 0.145], ["Ti", "6c", 0, 0, 0.3524], ["O", "18f", 0.0181, 0.3679, 0.9205]], "relaxed_in": "LDA", "starting_structure": "a measured one from the Crystallography Open Database"}, "values": {"electronic_permittivity": 13.3, "static_permittivity": 31.1, "refractive_index": 3.646, "birefringence": 0.066, "lowest_optical_vibration_at_Γ_in_cm⁻¹": 174, "highest_vibration_at_Γ_without_the_longitudinal_shift_in_cm⁻¹": 627, "highest_vibration_at_Γ_with_the_longitudinal_shift_in_cm⁻¹": 642}, "notes_on_the_results": {"notes": ["Electronic permittivity ε∞, with the ions held: 13.14 in the plane of a and b and 13.62 along c, with a mean of 13.30. Well below the gap and above the vibrations, the mean gives a refractive index of 3.646, and the birefringence is 0.066, with the higher index for a field along c. In LDA, whose gaps are usually too narrow, the least direct gap is only 0.92 eV, so the index and the figures that follow from it may be too large. In our tests r²SCAN's ε∞ was 7% above measurement in GaAs, but 29% in Cu₂O, whose band edge has d states.", "Born charges in e, as means over directions: Mn +2.73 (principal values +2.55, +2.55 and +3.09), Ti +5.33 (principal values +4.12, +5.93 and +5.93), O −2.69 (principal values −3.94, −2.80 and −1.32).", "Static permittivity, with the ions free and the cell held: 31.8 in the plane of a and b and 29.7 along c, with a mean of 31.1. Of the 17.8 that the ions add to the mean, 6.06 comes from the vibration at 297 cm⁻¹ (kinetic energy 78% O and 16% Ti), 3.80 from that at 228 cm⁻¹ (50% Mn and 49% O) and 3.52 from that at 404 cm⁻¹ (91% O). The lowest vibration that adds 0.1 or more is at 220 cm⁻¹ (55% Mn, 31% Ti and 14% O), and adds 0.60. The polar vibrations' mean frequency, weighted by what each adds and taken over inverse squares, is 305 cm⁻¹.", "Optical vibrations at Γ, without the longitudinal shift, run from 174 to 627 cm⁻¹, and number 27. The lowest one's kinetic energy is 87% Mn and 11% Ti, and the highest one's 96% O. With the field that a long polar wave brings, the highest frequency in any direction is 642 cm⁻¹, and that vibration's kinetic energy is 88% O and 12% Ti."], "on_the_method": {"caveats": ["In LDA, whose gaps are usually too narrow, the least direct gap is only 0.92 eV, so the index and the figures that follow from it may be too large."]}}, "run_times": {"this_calculation": ["Our DFT code, LDA DFPT Γ-point phonons, permittivity and Born charges with their ground state (10 atoms, 6×6×6 k-mesh, 6×6×6 k-mesh for the field's response in a reduced basis, spin-polarised): 3.0 min on 16 vCPUs (AMD EPYC)."]}}